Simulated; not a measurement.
{"formula": "C7H8Br3N", "space_group": "P2_1/c", "property": "relaxed structure and formation energy", "method": {"name": "r²SCAN+rVV10", "program": "dft", "known_error": "On molecular and organic crystals with hydrogen in our tests, none with a Hubbard U, it put 14 formation energies 0.1 eV per atom below their measured enthalpies, and made volumes 5% too small, on average. Its competing phases and elements may have used any of our builds. Put on one zero, their energies agreed within 0.13 meV per atom in nine of ten, but about one magnetic run in fifty ended in another state."}, "notes": ["The hull is built from a list of measured and predicted phases of these elements, in the same method. Most of those were relaxed by a learned potential and then loosely by DFT, which in a few left the potential's cell as it was.", "The formation energy leaves out zero-point energy, which matters with so much hydrogen, and in our tests those of compounds rich in N–H bonds lay 0.06 to 0.19 eV per atom below their measured enthalpies.", "The cohesive energy is relative to free atoms, and not to free molecules.", "An organic compound can lie far above the hull and still keep, since its bonds change only over high barriers.", "The groups are judged by their atoms' distances, and leave out bonds to metals.", "A label such as C1 counts that element's sites, in the structure's order.", "The formation energy is relative to graphite, H₂ molecules, N₂ molecules and solid Br₂.", "Our list of phases has no other structure of this formula, so none was compared.", "In a crystal of molecules, the gap in r²SCAN+rVV10 was typically 35 to 45% narrower than by G₀W₀ in our tests."], "values": {"formation_energy_eV_per_atom": -0.119, "energy_above_hull_meV_per_atom": 160, "cohesive_energy_eV_per_atom": 4.43, "band_gap_eV": 2.59, "gap_is_direct": false, "least_direct_gap_eV": 2.64, "density_g_per_cm3": 2.44, "volume_Å3_per_atom": 12.39, "magnetic_order": "none", "covalent_groups_of_non_metals_per_formula_unit": {"C7H8Br2N": 1}, "dimensions_of_bonding": 0, "is_polar": false, "nearest_neighbours_Å": {"H–N": 1.05, "C–H": 1.08, "C–N": 1.35, "C–Br": 1.97, "H–Br": 2.21}, "neighbours": {"C1 and C4": "1 N at 1.35 Å and 2 C at 1.39 to 1.48 Å", "C2, C5 and C7": "1 H at 1.08 to 1.09 Å and 2 C at 1.39 Å (C–C–C 119 to 120°)", "C3 and C6": "2 H at 1.08 to 1.09 Å (111 to 113° apart), 1 C at 1.47 to 1.48 Å and 1 Br at 1.97 to 1.99 Å (C–C–Br 107 to 108°)", "H1": "1 N at 1.05 Å, facing 1 Br at 2.21 Å (N–H···Br 172°)", "H2, H3, H4, H5, H6, H7 and H8": "1 C at 1.08 to 1.09 Å", "N": "1 H at 1.05 Å and 2 C at 1.35 Å (C–N–C 124°)", "Br1 and Br3": "1 C at 1.97 to 1.99 Å", "Br2": "1 H at 2.21 Å"}, "lowest_mixture_of_other_formulas": [{"formula": "C", "share_of_atoms": 0.342}, {"formula": "NH4Br", "space_group": "P-43m", "share_of_atoms": 0.316, "formation_energy_eV_per_atom": -0.6, "structure_is_from": "the Materials Project"}, {"formula": "HBr", "space_group": "Cmc2_1", "share_of_atoms": 0.21, "formation_energy_eV_per_atom": -0.264, "structure_is_from": "the Materials Project"}, {"formula": "CH4", "space_group": "I-43m", "share_of_atoms": 0.132, "formation_energy_eV_per_atom": -0.258, "structure_is_from": "the Materials Project"}], "energy_above_that_mixture_meV_per_atom": 160}, "structure": {"cell": {"a": 7.406, "b": 14.937, "c": 8.618, "beta": 98.84}, "sites": [["C", "4e", 0.0046, 0.1769, 0.3296], ["C", "4e", 0.1061, 0.609, 0.2412], ["C", "4e", 0.1998, 0.166, 0.3933], ["C", "4e", 0.2473, 0.7224, 0.7016], ["C", "4e", 0.2906, 0.6258, 0.2897], ["C", "4e", 0.3048, 0.6285, 0.6846], ["C", "4e", 0.3619, 0.7105, 0.2703], ["H", "4e", 0.0177, 0.1911, 0.8971], ["H", "4e", 0.0478, 0.5439, 0.2577], ["H", "4e", 0.2115, 0.5902, 0.5997], ["H", "4e", 0.2618, 0.1119, 0.3359], ["H", "4e", 0.2755, 0.2284, 0.3941], ["H", "4e", 0.3792, 0.573, 0.3441], ["H", "4e", 0.445, 0.623, 0.6618], ["H", "4e", 0.5048, 0.725, 0.3108], ["N", "4e", 0.0701, 0.742, 0.6531], ["Br", "4e", 0.2145, 0.1318, 0.6176], ["Br", "4e", 0.2317, 0.0945, 0.9929], ["Br", "4e", 0.3006, 0.5683, 0.8875]], "relaxed_in": "r²SCAN+rVV10", "before_relaxation": {"source": "a measured one from the Crystallography Open Database", "space_group": "P2_1/c", "cell": {"a": 7.463, "b": 15.014, "c": 8.738, "beta": 99.15}, "sites": [["C", "4e", 0.0005, 0.1776, 0.327], ["C", "4e", 0.1115, 0.6103, 0.2424], ["C", "4e", 0.1957, 0.1658, 0.3903], ["C", "4e", 0.2484, 0.7211, 0.7048], ["C", "4e", 0.2947, 0.6277, 0.2907], ["C", "4e", 0.3049, 0.6266, 0.6883], ["C", "4e", 0.3637, 0.7125, 0.2715], ["H", "4e", 0.003, 0.1995, 0.885], ["H", "4e", 0.0634, 0.5528, 0.2567], ["H", "4e", 0.22, 0.5966, 0.6058], ["H", "4e", 0.2492, 0.1186, 0.3325], ["H", "4e", 0.2626, 0.222, 0.3808], ["H", "4e", 0.3728, 0.5818, 0.3369], ["H", "4e", 0.4283, 0.6243, 0.6605], ["H", "4e", 0.4889, 0.7245, 0.3039], ["N", "4e", 0.0718, 0.741, 0.6566], ["Br", "4e", 0.2124, 0.1322, 0.6094], ["Br", "4e", 0.2295, 0.0962, 0.9904], ["Br", "4e", 0.3017, 0.568, 0.8872]]}}, "measured": ["Measured at 133 K: a = 7.463 Å, b = 15.014 Å, c = 8.738 Å and β = 99.15° (Lozano and Jones, Acta Crystallographica C, 2004; COD 2014109). The relaxed volume is 2.5% smaller. In the measured cell, the relaxed fractional coordinates put every atom but H within 0.08 Å of its measured place, and every H within 0.19 Å. A measured place of H is often rough, above all where it was found with X-rays, which hardly see H and put it too near the atom that it is bonded to."], "notes_on_the_results": {"notes": ["DFT reaches this structure both by itself and after a learned potential has taken the relaxation's first steps. No distortion of lower symmetry was looked for, except any that an order of spins or orbitals brings, so the crystal may be unstable against one.", "The strongest bonds, judged by their lengths, form separate C₇H₈NBr₂ groups and single Br atoms, and the shortest contact between those is H–Br at 2.21 Å. Between atoms other than H it is N–Br at 3.25 Å.", "No moments survive from a start with parallel spins.", "The band gap is indirect, from a point near k = (0.11, 0, −0.28) to the zone-boundary point k = (0.5, 0, 0). The least direct gap lies at the zone-boundary point k = (0.5, 0, 0). Here k is in the reciprocal axes of the conventional cell."]}, "run_times": {"relaxation_and_ground_state": ["The learned potential PET-MAD, first guess at the structure, which DFT may not use (76 atoms): 39 s on 4 vCPUs (AMD EPYC).", "r²SCAN+rVV10 single point, 2 runs (76 atoms, 12 k-points, spin-polarised): 23 to 30 s each on 16 vCPUs (Intel Xeon).", "r²SCAN+rVV10 relaxation, 3 runs (76 atoms): from 24 s (8 k-points, 9 steps) to 51 s (40 k-points, 2 steps) on 16 vCPUs (Intel Xeon), summing to 2.0 min.", "r²SCAN+rVV10 single point with band energies, 2 runs (76 atoms, 12 k-points): 28 s (bands at 29 k-points) and 41 s (bands at 49 k-points) on 16 vCPUs (Intel Xeon).", "Together these used 67 vCPU-minutes."]}}